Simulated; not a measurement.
{"fragment": "AlCl3", "formula": "AlCl3", "face": "Al₃Ti(110)", "about": "Part of a network of reactions for the thermal atomic layer deposition of Al3Ti on itself. The slab was cut from the crystal at rev-vdW-DF2's lattice (a = 3.833, c = 8.610 Å), and is 8.1 Å thick, with its lowest 57% of atoms held and Al outermost. In rev-vdW-DF2 it had the lowest surface energy of 23 endings of 9 low-index faces that aren't polar, each in its smallest cell, at chemical potentials midway between those of the film's equilibria with its two neighbouring solids. In rev-vdW-DF2's tests of this slab with Cl, CO and an adatom, a finer k-mesh than the energies' moved an energy of adsorption by up to 0.03 eV (1.9%), a wider cell (where the site was the same) by 0.007 eV (0.5%), and more held layers by 0.07 eV (4.5%), where the percentages are of those energies' mean size.", "method": "Plane-wave PAW DFT. rev-vdW-DF2 made the structures and vibrations, from starts that learned potentials proposed, and r²SCAN+rVV10, optB88-vdW and RPBE are single points on those structures. optB88-vdW is close kin to rev-vdW-DF2, so their agreement shows little, and RPBE has no dispersion, so it binds large fragments too weakly. A star marks what is adsorbed. Each fragment is alone in its cell on a clean face, where a film that grows is crowded and rough. Energies are electronic, with no zero-point energy unless they say so. The slab is Al66Ti18, with its lowest 48 atoms held, in a cell of 1.40 nm² by 25 Å, with a dipole correction. Its k-mesh is 2×2 shifted for structures and 3×3 shifted for energies, which are extrapolated from a Gaussian smearing of 0.2 eV. Each energy had a search for lower electronic states. rev-vdW-DF2's also tested for a magnet, and the other methods have spin only where it found one. Free molecules and solids were relaxed in rev-vdW-DF2 too, in cells and meshes of their own, and each method has one cutoff for them and the slab. Atoms count as bonded within 1.22 times the sum of their covalent radii plus 0.1 Å, and hollows of different stacking aren't told apart. Wavenumbers are with the slab held still, so by the reduced mass the stretch of a bond to one of its atoms is too low, by up to about half where that atom is much the lighter.", "search": "The learned potential PET-MAD relaxed 112 starts, which were made by bringing the free molecule down onto the face, and as that could put its centre on the slab, 48 more that were docked. It then tried 64 changes to the lowest. Another learned potential relaxed 144 more starts. DFT relaxed 5 of the proposed structures.", "known_errors": ["Against 9 binding energies of H, O and small molecules on Ru, Rh and Ir, derived from measurements, the mean absolute error was 0.33 eV (29% of the mean size) in rev-vdW-DF2, 0.49 (43%) in r²SCAN+rVV10, 0.33 (29%) in optB88-vdW and 0.29 (25%) in RPBE. In rev-vdW-DF2, all of them were too strong. RPBE's error is mostly that of NH₃ and two alkanes, which it binds too weakly or not at all. In rev-vdW-DF2, 7 differences between them of over 0.2 eV (0.61 on average) were 25% off, and 100% had the right sign. So rev-vdW-DF2 missed our pass mark (0.2 eV and 25%, with differences under 50% off and 85% right in sign). Trends between faces are barely tested. No measured case had a halogen, a precursor or a large ligand, or was on Mo or a compound.", "In all 26 whole reactions that were checked against tabulated enthalpies (of metal halides, carbonyls and RuO₄), all four methods put the way from the gaseous precursor to the film too far uphill, by a mean 1.6 to 1.9 eV a molecule (47% to 57% of the mean size). Their spread doesn't show this error, and how it's shared among the steps is unknown.", "A random 75 early fragments were searched again, about three times as hard and from another seed. In rev-vdW-DF2 that found a state over 0.1 eV lower (3% of a mean formation energy) in 6 of them, by at most 0.8 eV. The larger ones among them had had about 50 to 65 starts on PET-MAD, where later ones have 112."], "first_starts_that_became_something_else_on_PET-MAD": {"AlCl2* + Cl*": 1}, "adsorption_energy_eV": {"reaction": "AlCl3(g) → AlCl3*", "rev-vdW-DF2": -2.06, "r²SCAN+rVV10": -2.14, "optB88-vdW": -2.05, "RPBE": -1.22, "range": "0.92 eV, 49% of their mean size (0.09 eV without RPBE)", "signs": "agree"}, "formation_energy_eV": {"reaction": "Al(solid) + 3 HCl(g) → AlCl3* + 1.5 H2(g)", "rev-vdW-DF2": -5.07, "r²SCAN+rVV10": -5.27, "optB88-vdW": -5.33, "RPBE": -4.11, "range": "1.22 eV, 25% of their mean size (0.26 eV without RPBE)", "signs": "agree"}, "desorption": {"about": "Whole, by detailed balance with an ideal gas, assuming that every collision sticks with no barrier, on 15 sites a nm². It may react sooner. The adsorbate's atoms vibrate harmonically on a rigid slab, with imaginary modes and those under 50 cm⁻¹ raised to that, which understates the entropy of what is loosely bound.", "°C": [200, 300, 400], "rev-vdW-DF2_zero_point_change_on_adsorbing_eV": 0.0, "free_energy_of_adsorption_at_10_Pa_eV": {"rev-vdW-DF2": [-0.81, -0.57, -0.32], "r²SCAN+rVV10": [-0.89, -0.65, -0.4], "optB88-vdW": [-0.8, -0.55, -0.3], "RPBE": [0.03, 0.28, 0.53]}, "log10_rate_constant_per_s": {"rev-vdW-DF2": [-4.8, -1.2, 1.4], "r²SCAN+rVV10": [-5.7, -1.9, 0.8], "optB88-vdW": [-4.6, -1.0, 1.5], "RPBE": [4.2, 6.3, 7.7], "range": [9.9, 8.2, 6.9], "range_without_RPBE": [1.1, 0.9, 0.7]}}, "in_rev-vdW-DF2": {"bonded": "Al to 4 Al and 1 Ti; Cl to 1 Al (×2)", "bonds_to_the_slab_Å": {"Al1–Ti(s)": [2.73], "Al1–Al(s)": [2.93, 2.93, 2.98, 2.98], "Cl2–Al(s)": [2.37], "Cl4–Al(s)": [2.37]}, "own_bonds_Å": {"Al1–Cl2": 2.37, "Al1–Cl3": 2.17, "Al1–Cl4": 2.37}, "bader_charge_e": -1.22, "bader_charges_e": {"Al1": 1.33, "Cl2": -0.86, "Cl3": -0.82, "Cl4": -0.86}, "work_function_eV": {"clean": 4.3, "with_it": 4.87}, "d_band_centre_of_the_bonded_atoms_when_clean_eV": 1.23, "largest_move_of_a_slab_atom_Å": 0.12, "wavenumbers_cm-1": "35 58 59 92 124 141 164 180 194 302 305 444", "structure_Å": "Al1 0.00 0.00 1.48; Cl2 -1.29 1.74 2.43; Cl3 1.71 0.00 2.81; Cl4 -1.29 -1.74 2.44; Ti(s) -0.01 0.00 -1.25; Al(s) -1.42 -2.17 0.11; Al(s) 1.37 2.15 -0.06; Al(s) 1.37 -2.14 -0.07; Al(s) -1.42 2.16 0.11"}, "run_times": ["a search for a fragment's poses with the learned potential PET-MAD (88 atoms): 512 s on 16 vCPUs (AMD EPYC).", "relaxations with a learned potential, and not DFT (88 atoms): 22 s on one shared H100.", "rev-vdW-DF2 relaxation of a slab, 6 runs (84 to 88 atoms): 22 to 211 s each on 16 vCPUs (AMD EPYC, Intel Xeon).", "rev-vdW-DF2 single point on a slab, with a search for lower electronic states, 3 runs (84 to 88 atoms): 16 to 821 s each on 16 vCPUs (AMD EPYC, Intel Xeon).", "r²SCAN+rVV10 single point on a slab, with a search for lower electronic states, 2 runs (84 to 88 atoms): 87 to 172 s each on 16 vCPUs (AMD EPYC).", "optB88-vdW single point on a slab, with a search for lower electronic states, 2 runs (84 to 88 atoms): 23 to 83 s each on 16 vCPUs (AMD EPYC, Intel Xeon).", "RPBE single point on a slab, with a search for lower electronic states, 2 runs (84 to 88 atoms): 21 to 64 s each on 16 vCPUs (AMD EPYC, Intel Xeon).", "rev-vdW-DF2 force constants of an adsorbate by finite differences in the DFT code (88 atoms): 605 s on 16 vCPUs (Intel Xeon)."]}